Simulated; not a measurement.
{"formula": "Ca2Ti3O8", "space_group": "C2/m", "property": "point defect", "of": {"defect": "interstitial Ti"}, "method": {"name": "DD-RSH-CAM supercell at one k-point, with the atoms held where r²SCAN left them after a search in PBEsol, and corrected for its size", "program": "Our DFT code for the hybrid's energies, with VASP 6.6.1 for the search and the defect's orbitals, our DFT code for the band gap and the permittivities, and pydefect 0.10.1 for the correction", "known_error": "This sort of defect wasn't checked systematically, but donors' levels deeper than 0.1 eV were 0.4 eV from measured ones on average, and anion vacancies' 0.2 eV. Those checks against measurement, and any on this hybrid's levels in the notes, took its energies from VASP, and weren't repeated with our DFT code's, which are used here."}, "notes": ["Charges from +4 to +2 were calculated, in a supercell of 78 atoms whose images lie 10.1 Å apart. There, at one mean-value k-point, away from Γ, VASP relaxed nine defect structures with PBEsol, and then, with r²SCAN, the best at each charge that the defect held. A relaxation stops, often at its first step in the second functional, once it is predicted to gain under 4 meV more in the first or 8 meV in the second, and that gain is counted. One that runs out of steps may have up to 50 meV left. The size correction (after Kumagai and Oba) uses a static permittivity of 11 to 65 by axis.", "Where Ti has a partly filled d or f shell, its levels are less sure, since its structures and spins come from semilocal functionals, and a hybrid too can misplace such a shell.", "Each charge's spin was chosen at a k-point that splits degenerate levels, and in PBEsol unless another came close there, so a higher one may be the true one. Only its likeliest places were calculated, so a lower one may have been missed. Only the nearest neighbours are listed, so longer bonds may be left out.", "The remaining notes are on the crystal's structure and ground state.", "In a wide-gap oxide of Ti, V, Nb, Ta, Mo or W, the gap in r²SCAN is typically 0 to 15% below the measured edge of absorption, by our tests."], "caution": "Some of these results are doubtful; see the notes after them.", "structure": {"cell": {"a": 11.134, "b": 6.07, "c": 5.05, "beta": 110.51}, "sites": [["Ca", "4i", 0.2747, 0, 0.8382], ["Ti", "2a", 0, 0, 0], ["Ti", "4h", 0, 0.2662, 0.5], ["O", "4i", 0.0994, 0, 0.4054], ["O", "4i", 0.3965, 0, 0.548], ["O", "8j", 0.1037, 0.2201, 0.8933]], "relaxed_in": "r²SCAN", "starting_structure": "a calculated one from the Materials Project"}, "values": {"host_band_gap_eV": 5.85, "stable_charges": null, "transition_levels": [{"charges": "+4/+3", "above_valence_band_eV": 4.0, "below_conduction_band_eV": 1.86}, {"charges": "+3/+2", "above_valence_band_eV": null, "below_conduction_band_eV": null}, {"charges": "+2/+1", "above_valence_band_eV": null, "below_conduction_band_eV": null}, {"charges": "+1/0", "above_valence_band_eV": null, "below_conduction_band_eV": null}]}, "ground_state": {"method": "r²SCAN", "program": "our DFT code", "energy_above_hull_meV_per_atom": 9, "magnetic_order": "none"}, "notes_on_the_results": {"notes": ["VASP then ran DD-RSH-CAM on four of the defect's structures and on the perfect cell, with the atoms held. Those are the states that were stable in r²SCAN or might become so, with any other spin that lay lowest in PBEsol but that neither of the two could hold, and the hybrid hasn't tested any other charge. The valence-band top is the perfect cell's highest level, moved by r²SCAN's step from its k-point to the true top, and the gap of 5.9 eV is DD-RSH-CAM's by our DFT code. DD-RSH-CAM's share of exact exchange falls from 100% at short range to 22% at long range, which is the inverse of the crystal's electronic permittivity, and is half way between at 0.3 Å. Where a band edge is made of d levels whose shell isn't full, DD-RSH-CAM's gap can be far too wide: by 1 to 3 eV in the monoxides from MnO to NiO (Liu et al., 2020, J. Phys.: Condens. Matter 32, 015502). In our tests it is 0.7 eV too wide in TiO₂, whose shell is empty, and in LiCoO₂, whose cobalt has no moment, it is 6.5 eV where HSE06 gives 4.2. Our DFT code then ran each of VASP's DD-RSH-CAM supercells again, with its own PAW files, starting from VASP's spins, and sought no other spin. The hybrid's energies and forces, the potentials for its size corrections and the perfect cell's levels are all our DFT code's. VASP's runs give only the shapes and heights of the defect's orbitals, which decide whether a state counts, and the atoms' shares of the spin.", "As the Fermi level rises through the gap, the defect's charge seems to go from +4 to +3, then +2, then +1, then 0. (+4/+3) lies 4.00 eV above the valence-band top and 1.86 eV below the conduction-band bottom. (+3/+2) isn't settled: at a charge of +2, a further electron may well be held like the one before it, but this method can't show by how much. (+2/+1) isn't settled: at a charge of +2, a further electron may well be held like the one before it, but this method can't show by how much. (+1/0) isn't settled: at a charge of +1, a further electron may well be held like the one before it, but this method can't show by how much. It isn't known whether the defect can turn negative.", "Counting from the valence-band top, the study from r²SCAN's energies, in HSE06's gap of 4.4 eV, has (+4/+3) at 3.43 eV; (+3/+2) not settled; (+2/+1) not settled; (+1/0) not settled. That puts (+4/+3) 0.99 eV below HSE06's conduction-band bottom. That study's energy at a charge of +3 isn't plain r²SCAN's, whose self-interaction tends to spread a carrier. The trapped electron's energy is taken from its orbital, as calculated in the same structure without that carrier. Not all of that study's levels are settled. That study's figures are by VASP.", "At a charge of +4, it has 6 O at 1.88 to 2.10 Å, and one Ca atom has moved 1.5 Å away from it. At a charge of +3, with one unpaired electron and 93% of the atoms' spin on one Ti, it has 6 O at 1.93 to 2.22 Å, and one Ca atom has moved 1.5 Å away from it.", "At a charge of +4, DD-RSH-CAM leaves a force of 1.2 eV/Å, net of any in the perfect cell, on an atom, so that state might gain up to some tenths of an eV by relaxing. With self-interaction taken out, the study in r²SCAN traps an electron 0.99 eV from the conduction-band bottom, at a charge of +3. Methods can differ by half an eV or more on such a carrier, even on one structure.", "These further numbers aren't settled. By DD-RSH-CAM's own states, at +4, +3 and +2, (+3/+2) lies 0.55 eV inside the conduction band."]}, "run_times": {"this_property": ["Our DFT code, r²SCAN DFPT permittivity and Born charges with their ground state (13 atoms, 60 k-points, further k-points of its own for the field's response): 29 s on 4 vCPUs (Intel Xeon Platinum 8375C).", "Our DFT code, RPA@r²SCAN dielectric matrix at one q-point with its ground state (13 atoms, 4 k-points, 667 empty bands, 150 eV screening cutoff): 12 s on 16 vCPUs (Intel Xeon).", "Our DFT code, DD-RSH-CAM single point (13 atoms, 32 k-points): 19 s on 16 vCPUs (AMD EPYC).", "Our DFT code, DD-RSH-CAM's screened stand-in single point with band energies (13 atoms, 32 k-points, bands at 7 k-points): 75 s on 16 vCPUs (AMD EPYC).", "Our DFT code, r²SCAN single point (13 atoms, 60 k-points): 7 s on 4 vCPUs (Intel Xeon 6975P-C).", "Our DFT code, HSE06 single point with band energies (13 atoms, 32 k-points, bands at 7 k-points): 51 s on 16 vCPUs (AMD EPYC).", "Our DFT code, r²SCAN single point with band energies (13 atoms, 135 k-points, bands at 4 k-points): 11 s on 4 vCPUs (AMD EPYC).", "Our DFT code, r²SCAN DFPT Γ-point phonons, permittivity and Born charges with their ground state (13 atoms, 60 k-points, further k-points of its own for the field's response): 38 s on 4 vCPUs (AMD EPYC 9R45).", "pydefect, finite-size charge corrections, 24 runs: 2 to 8 s each on 4 vCPUs, summing to 76 s.", "pydefect, finite-size charge corrections, 4 runs: 3 to 6 s each on 16 vCPUs (AMD EPYC), summing to 15 s.", "Our DFT code, DD-RSH-CAM single point of a supercell, 5 runs (1 k-point): from 8.4 min (79 atoms) to 36 min (79 atoms, spin-polarised) on 4 vCPUs (Intel Xeon), summing to 97 min.", "Its runs, timed or not, include those on the perfect crystal, and the semilocal search for the defect's structures."]}}